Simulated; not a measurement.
{"formula": "Cr3PtB3", "space_group": "Cmcm", "property": "magnetocrystalline anisotropy and orbital moments", "method": {"name": "r²SCAN with spin–orbit coupling, in the projected form, by second variation, summed by tetrahedra, without the spins' canting", "program": "dft", "known_error": "On 20 ferromagnetic metals in our tests, given their measured structures and orders, it had the measured easy direction for 16 and the anisotropy constant within a factor of two for 10, but another order can reverse its sign. r²SCAN has no unique form for spins that can tilt. On 60 random magnets with small cells, in the DFT code but with smearing, older PAW data and coarser k-meshes, the spin–orbit part in its multicollinear form, which we trust less, differed from the projected form's by a median of 21%, and had the other sign for 6."}, "notes": ["With so heavy an element, second variation can be a third off a self-consistent result.", "The anisotropy is for 0 K, and includes the dipolar energy. We haven't tested the orbital moments against measurements.", "The remaining notes are on the crystal's structure and ground state.", "r²SCAN puts the magnetic metals Cr, Fe and Co too low in energy beside many of their compounds, so one that has been made can seem unstable, most of all where that element is among its competing phases.", "r²SCAN can give a metal moments that are too large, or that the real one lacks, and can choose the wrong order."], "values": {"anisotropy_constant_MJ_per_m3": 6.87, "anisotropy_energy_meV_per_magnetic_atom": 1.0, "easy_axis": "a", "hard_axis": "c", "direction_is_clear_of_the_k_point_error": true, "orbital_moments_μB": {"spins along a": {"Cr1": 0.019, "Cr2": 0.012}, "spins along b": {"Cr1": 0.003, "Cr2": 0.0}}}, "structure": {"cell": {"a": 3.21, "b": 8.251, "c": 10.809}, "sites": [["Cr", "4c", 0, -0.0001, 0.25], ["Cr", "8f", 0, 0.2888, 0.1186], ["Pt", "4a", 0, 0, 0], ["B", "4c", 0, 0.7109, 0.25], ["B", "8f", 0, 0.4069, 0.6164]], "relaxed_in": "r²SCAN", "starting_structure": "a guess, made by putting other elements into a known structure and scaling its cell"}, "ground_state": {"method": "r²SCAN", "program": "dft", "energy_above_hull_meV_per_atom": 122, "magnetic_order": "antiferromagnetic"}, "notes_on_the_results": {"notes": ["In the calculated order, spins are opposed in all of the Cr1–Cr2 pairs at 2.77 Å and in none of the Cr2–Cr2 pairs at 2.84 Å. An element's sites are numbered as they come in the structure. The real crystal's pattern can be another.", "Spin–orbit coupling is added to the collinear state by second variation. In r²SCAN the spin moments within atomic spheres are Cr1 ±2.13, Cr2 ±2.42, B1 ±0.03 μB.", "The easiest direction is a. Spins along b cost 1.02 meV per magnetic atom more, and along c, the hardest, 1.52. The barrier between the first two is K = 6.87 MJ/m³, to within about 0.20 from the k-points and how they are summed.", "In meV per magnetic atom, the energy along b less that along a is made of +0.98 from spin–orbit coupling in second variation with smearing, +0.01 from removing the smearing and +0.03 from the dipolar fields between the atoms (without a sample's shape). Half the change in each element's spin–orbit energy is Cr +0.10, Pt +0.90, B +0.00. That splits what two elements cause together equally between them, and would add up to the first part if second order were exact.", "Orbital moments are means over a site's atoms, projected on orthogonalised (Löwdin) atomic orbitals, in second variation, and positive where parallel to the atom's spin.", "The dipolar part is summed over the spin density of the run without spin–orbit coupling. It leaves out each atom's field on itself, taking an atom to be all the points that lie nearest to it.", "In its projected form, r²SCAN sees the spin density only along the direction that is being tested, so a tilt of the spins away from that direction has no exchange field. Symmetry lets the spins cant when they lie along some of these directions. The projected form leaves out the energy of that canting, which can exceed the whole anisotropy, and reverse its sign.", "The finest k-mesh has 2,592 points. The directions' energies are summed on it by tetrahedra, which have no smearing but converge more slowly with the k-mesh. The density, the spin and orbital moments and the elements' shares have a Gaussian smearing of 0.1 eV. The PAW data and the cutoff, of 627 eV, are the defaults of the DFT code."]}, "run_times": {"this_property": ["r²SCAN single point (14 atoms, 324 k-points, spin-polarised): 36 s on 8 vCPUs (Intel Xeon).", "NumPy and SciPy, dipolar sum over the spin density: 5 s on 8 vCPUs (Intel Xeon).", "r²SCAN single point with force-theorem magnetic anisotropy, continued from the converged state (14 atoms, 324 k-points, 2,592-point k-mesh for the non-self-consistent bands, spin-polarised): 5.9 min on 8 vCPUs (Intel Xeon).", "Together these used 52 vCPU-minutes."]}}